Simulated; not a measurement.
{"formula": "HgCd2S3", "space_group": "Cmc2_1", "property": "point defect", "of": {"defect": "Hg vacancy"}, "method": {"name": "r²SCAN+rVV10 supercell at one k-point, searched from several starting structures in PBEsol, corrected for its size, and set against HSE06's band edges", "program": "VASP 6.6.1, with our DFT code for the band edges and the permittivity, and pydefect 0.10.1 for the correction", "known_error": "This sort of defect wasn't checked systematically, but donors' levels deeper than 0.1 eV were 0.4 eV from measured ones on average, and anion vacancies' 0.6 eV, and localised holes were up to 0.8 eV too deep; formation energies were 0.5 eV off for Schottky and Frenkel pairs, nearly all in halides, and a like calculation of neutral oxygen vacancies was 0.8 eV off."}, "notes": ["Charges from +4 to −2 were calculated, in a supercell of 48 atoms whose images lie 9.9 Å apart. There, at one mean-value k-point, away from Γ, VASP relaxed 48 defect structures with PBEsol, and then, with r²SCAN+rVV10, the best at each charge that the defect held. A relaxation stops, often at its first step in the second functional, once it is predicted to gain under 4 meV more in the first or 8 meV in the second, and that gain is counted. One that runs out of steps may have up to 50 meV left. The size correction (after Kumagai and Oba) uses a static permittivity of 11.0 to 12.2 by axis.", "At a charge of 0 or above, the vacancy's holes can bond the anions around it in many ways. So further starting structures brought those anions together, or moved one towards the empty site. The most promising new structures, if any, were also relaxed in r²SCAN+rVV10, and count where it finds them clearly lower. A still lower one isn't ruled out.", "The remaining notes are on the crystal's structure and ground state.", "Without spin–orbit coupling, a narrow gap in r²SCAN+rVV10 of a compound of Sb, Te, Hg or Tl can be too wide as well as too narrow."], "caution": "Some of these results are doubtful; see the notes after them.", "values": {"host_band_gap_eV": 1.61, "stable_charges": [2, 0, -1, -2], "further_charges_may_be_stable": true, "transition_levels": [{"charges": "+2/0", "above_valence_band_eV": 0.55, "below_conduction_band_eV": 1.07}, {"charges": "0/-1", "above_valence_band_eV": null, "below_conduction_band_eV": null}, {"charges": "-1/-2", "above_valence_band_eV": 0.78, "below_conduction_band_eV": 0.84, "kind": "hole localised at the defect"}], "formation_energy_with_fermi_level_at_valence_band_top_eV": {"+4": 1.33, "+2": 1.31, "+1": 2.1, "0": 2.4, "-1": 2.97, "-2": 3.75}, "formation_energy_with_fermi_level_in_mid_gap_eV": 2.13, "growth_for_these_energies": {"favours_the_defect": "most", "chemical_potentials_from_elements_at_0_K_eV": {"Hg": -0.48}, "in_equilibrium_with": ["the phases into which the crystal would decompose, in its place", "elemental S", "solid HgS from the Materials Project"]}, "opposite_growth": {"chemical_potentials_from_elements_at_0_K_eV": {"Hg": 0.0}, "in_equilibrium_with": ["the phases into which the crystal would decompose, in its place", "elemental Hg"], "adds_to_formation_energy_eV": 0.48}, "unpaired_electrons": {"+2": 0, "0": 0, "-1": 1, "-2": 0}, "capture_of_a_carrier": {"charge_before": 2, "captures": "electron", "zero_phonon_line_eV": 0.83, "relaxation_energy_eV": 1.07, "mean_phonon_energy_meV": null, "huang_rhys_factor": null, "classical_barrier_to_nonradiative_capture_eV": null, "emission_peak_if_radiative_eV": null, "emission_width_at_300_K_eV": null}}, "structure": {"cell": {"a": 12.447, "b": 7.189, "c": 6.767}, "sites": [["Hg", "4a", 0, 0.1678, 0], ["Cd", "8b", 0.1669, 0.3331, 0.4997], ["S", "4a", 0, 0.1683, 0.6216], ["S", "8b", 0.1679, 0.3351, 0.125]], "relaxed_in": "r²SCAN+rVV10", "starting_structure": "a calculated one from the Alexandria database"}, "ground_state": {"method": "r²SCAN+rVV10", "program": "our DFT code", "energy_above_hull_meV_per_atom": 17, "magnetic_order": "none"}, "notes_on_the_results": {"notes": ["Aligned by the mean electrostatic potential, HSE06's valence-band top lies 0.36 eV below r²SCAN+rVV10's, and its conduction-band bottom 0.28 eV above r²SCAN+rVV10's, whose gap is 0.98 eV with the supercell's settings. These values leave out spin–orbit coupling, which narrows the ground state's gap by 0.02 eV. Unless it is said below, a deep level stays put while those edges move, so its depth changes by that edge's shift.", "The level (+2/0) takes more than one electron at once (negative U), and there the charge +1 lies 0.24 eV higher. The level (0/−1) isn't settled, since if the localised hole comes out too deep, it comes out too near the valence band. The crossing (0/−2) doesn't depend on that, and lies 0.67 eV above the valence-band top. At the level (−1/−2) the hole is localised on a single S (one with 2 Cd and 1 Hg neighbours). Its energy is taken from the orbital that it empties, in the distorted cell with that orbital filled, since r²SCAN would spread it out, and moves with the valence-band top from r²SCAN to HSE06.", "At a charge of −2, its 4 nearest S (at first 2.56 Å away) move about 0.25 Å inwards. At a charge of 0, one S atom nearby moves 1.1 Å towards the site, and then has 1 S at 2.10 Å, while one other S atom moves 1.0 Å towards the site. At a charge of +2, one S atom nearby moves 2.5 Å, into the empty site, and then has 2 S at 2.09 Å. At a charge of −1 the defect has the localised hole. 62% of its orbital is on one S. The S's bond to Hg, of 2.48 Å, lengthens by 0.11 Å, and its 2 bonds to Cd, of 2.49 Å, lengthen by 0.06 Å. The S moves 0.43 Å relative to those neighbours.", "At a charge of +4 it or the atoms near it can rearrange, but the best such structure that was found misses being stable by 0.01 eV where it comes nearest: one S atom nearby moves 2.3 Å, into the empty site, and then has 2 S at 1.98 to 2.12 Å, while one other S atom moves 2.1 Å towards the site, and 4 atoms have between them formed 3 S–S bonds of 1.98 to 2.12 Å.", "These energies put the crystal 17 meV per atom above its competing phases of other formulas, which is within the functional's error, so it is taken as level with them, which narrows the chemical potentials' range or fixes them.", "At a charge of +2 the defect can capture an electron from the conduction-band bottom, which frees 0.83 eV. The atoms then rearrange, by 27.7 amu^½ Å in mass-weighted distance, and give 1.07 eV to phonons, which is more than that, so it gives off no light. Of that relaxation, 0.13 eV is the correction for the cell's size, mostly for the ions' polarisation beyond it. The motion and its forces are only those within the cell. An atom moves by 1.5 Å or more, so that distance is too long if a like site lies nearer. By the forces that set off that motion, the phonons' mean energy is 6 meV, and so the Huang–Rhys factor is 174. The two states' parabolas cross 0.01 eV up, which is the classical barrier to capture without light. Any error in HSE06's gap passes into these energies. This capture is at the level (+2/+1), 0.79 eV above the valence-band top and 0.83 eV below the conduction-band bottom. That isn't among the levels above, since the state at a charge of +1 misses being stable by 0.24 eV where it comes nearest. In that state, with one unpaired electron and 81% of the atoms' spin on two S, one S atom nearby moves 1.2 Å, and then has 1 S at 1.99 Å, while one other S atom moves 1.1 Å. One pair of parabolas doesn't describe so long a move, so the phonons' energy, the Huang–Rhys factor and the barrier can't be trusted. In our tests in GaN, this method's emission peaks were 0.15 to 0.9 eV too low.", "With the Fermi level at the valence-band top, Cd on Hg's site and a distant vacancy of Cd together cost 0.7 eV less, so there this vacancy may turn into such a pair.", "These numbers aren't settled, and are only for information. Counted from the valence-band top, the runs put the level (0/−1) at 0.57 eV.", "The size correction reaches 1.5 eV, so the energy at a charge of +4 is less sure. The charge −1 is stable by only 0.10 eV, which is within this method's error, so it may not be stable at all. Only the nearest neighbours are listed, so longer bonds may be left out."]}, "run_times": {"this_property": ["Our DFT code, r²SCAN single point, 2 runs (12 atoms): 9 s (36 k-points) and 24 s (128 k-points) on 4 vCPUs (AMD EPYC).", "Our DFT code, r²SCAN single point with band energies, 2 runs (12 atoms, 36 k-points): 11 s (bands at 4 k-points) and 29 s (bands at 55 k-points) on 4 vCPUs (AMD EPYC).", "Our DFT code, HSE06 single point (12 atoms, 64 k-points): 2.5 min on 16 vCPUs (Intel Xeon).", "Our DFT code, r²SCAN single point with band energies (12 atoms, 64 k-points, bands at 4 k-points): 25 s on 4 vCPUs (Intel Xeon).", "Our DFT code, r²SCAN DFPT Γ-point phonons, permittivity and Born charges with their ground state (12 atoms, 96 k-points, 336-point k-mesh for the density and further k-points of its own for the field's response): 4.8 min on 16 vCPUs (Intel Xeon).", "pydefect, finite-size charge corrections, 55 runs: 1 to 3 s each on 4 vCPUs, summing to 2.1 min.", "Its runs, timed or not, include those on the perfect crystal, and any on an element, but not those behind its hull of competing phases."]}}